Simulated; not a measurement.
{"formula": "Sr4Zn3Si5", "space_group": "P-6m2", "property": "optical response and colour of a metal", "method": {"name": "r²SCAN", "program": "dft", "known_error": "In our tests on 21 metals, its reflectance near 633 nm missed the measured one by 4 percentage points in the median, but by 19 to 28 in copper, TiN and AuAl₂, and in an earlier test by 38 in VN."}, "notes": ["The spectrum is that of independent particles, without local fields or spin–orbit coupling. The free electrons' damping isn't calculated, but taken as 0.1 eV. The transitions between bands are smeared by 0.1 eV, and their lifetimes, which would smooth peaks and dips, are left out.", "A reflectance is a flat surface's at normal incidence, and the colour is that of its mirror reflection in daylight. They and ε are means over polarisations. The film is free-standing and has that mean ε, and the sunlight is AM1.5G. The sphere is far smaller than the wavelength, and a value for a range is a mean over photon energy. The dip is the lowest clear local minimum from 390 to 750 nm, and its place is only rough.", "The lowest plasmon is taken as the first energy at which ε₁ rises through zero with an ε₂ under 2, or under 5 if that zero is sharp. The strongest peak of energy loss can lie far higher. Over 8 eV ε₁ often grazes zero, so the plasmon can be many eV wide, and another zero could have counted. Its energy hasn't been tested against measurement."], "structure": {"cell": {"a": 4.232, "c": 18.297}, "sites": [["Sr", "2g", 0, 0, 0.1248], ["Sr", "2g", 0, 0, 0.3733], ["Zn", "1c", "1/3", "2/3", 0], ["Zn", "2i", "2/3", "1/3", 0.2507], ["Si", "1d", "1/3", "2/3", 0.5], ["Si", "1e", "2/3", "1/3", 0], ["Si", "1f", "2/3", "1/3", 0.5], ["Si", "2h", "1/3", "2/3", 0.2481]], "relaxed_in": "r²SCAN", "starting_structure": "a calculated one from the Materials Project"}, "values": {"unscreened_plasma_energy_of_free_electrons_eV": 3.5, "least_unscreened_plasma_energy_over_polarisations_eV": 0.43, "polarisation_of_plasmon_and_onset": "across c", "lowest_plasmon_eV": 12.24, "interband_onset_eV": null, "reflectance_percent": {"450 nm": 38, "550 nm": 39, "633 nm": 46, "650 nm": 47}, "permittivity_at_633_nm": {"ε1": 2.5, "ε2": 14}, "dip_in_reflectance": {"wavelength_nm": 460, "reflectance_percent": 38}, "interband_ε2": {"0.5 eV": 9.3, "0.75 eV": 5.8, "1 eV": 6.4, "1.25 eV": 17, "1.5 eV": 14, "2 eV": 13, "3 eV": 13, "5 eV": 6.6}, "colour_CIELAB": {"L*": 70, "a*": 3, "b*": 3, "C*": 4}, "sunlight_absorbed_by_an_opaque_piece_percent": 55, "daylight_through_a_10_nm_film_percent": 36, "width_of_hyperbolic_range_eV": 0.55, "absorption_of_a_small_sphere_in_water_um2_per_um3": {"400 to 700 nm": 16, "700 to 1350 nm": 6.4}, "mean_interband_ε2_from_800_to_2500_nm": 10}, "ground_state": {"method": "r²SCAN", "program": "dft", "energy_above_hull_meV_per_atom": 39, "magnetic_order": "none"}, "notes_on_the_results": {"notes": ["The free electrons' plasma energy is 3.50 eV (4.3 across c and 0.4 along c). The plasmon is given for light polarised across c, where the crystal conducts best. That polarisation's ε₁ first rises through zero at 0.97 eV, but with an ε₂ of 8.2 that is too damped to count as a plasmon. The lowest zero that is sharp, or has little loss, is the plasmon at 12.24 eV.", "Up to 8 eV, the mean ε₂ of the transitions between bands has local peaks of 17 at 1.3 eV and 14 at 3.1 eV. For light polarised across c, the ε₂ of the transitions between bands is already over 1 at 0.3 eV, the lowest energy that is looked at, so no onset is given. A clear window, in which it stays under 1 just above the plasmon, is looked for only where the plasmon lies under 5 eV.", "At 633 nm, by axis, ε is −0.49 + 14i across c and 8.5 + 14i along c. Depending on the polarisation, it reflects 48% across c and 42% along c, a contrast of 6 points.", "Between 0.5 and 5 eV, a small sphere of it in water absorbs with its most prominent peak at 0.93 eV, where its cross-section for each volume is 8.7 μm² per μm³ and ε is −3.2 + 8.1i for the polarisation that absorbs most. By 5 eV that cross-section has risen further, to 80. The sphere's plasmon needs ε₁ near −3.5 and a small ε₂.", "From 0.31 eV to 0.86 eV the crystal is hyperbolic: ε₁ is negative for one polarisation and positive for another, and in both larger in size than ε₂. The loss matters least at 0.44 eV, where ε is −80 + 36i across c and 11 + 2.3i along c. Its lower end is set by the positive ε₁, and just beyond it ε is 8.6 + 8.9i along c. Its upper end is set by the negative ε₁, and just beyond it ε is −7.9 + 8.6i across c."]}, "run_times": {"this_property": ["r²SCAN single point with independent-particle optics (12 atoms, 300 k-points, 150 bands, k·p interpolation between the k-points): 1.9 min on 4 vCPUs (AMD EPYC)."]}}